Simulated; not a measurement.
{"formula": "SnBi", "space_group": "I-4m2", "property": "relaxed structure and formation energy", "method": {"name": "r²SCAN+rVV10", "program": "our DFT code", "known_error": "On compounds with a large volume per atom in our tests, it missed measured formation enthalpies by 0.06 eV per atom and volumes by 1.7% on average. Its competing phases and elements may have used any of our builds. Put on one zero, their energies agreed within 0.13 meV per atom in nine of ten, but about one magnetic run in fifty ended in another state."}, "notes": ["A learned potential took the relaxation's first steps, and DFT finished it. No distortion of lower symmetry was looked for, except any that an order of spins or orbitals brings, so the crystal may be unstable against one.", "The values with spin–orbit coupling rest on a further run, with no atom moved. All the others leave it out. In our tests on six compounds, our DFT code and VASP differed by 0.01 eV per atom on average in the coupling's effect on the formation energy.", "The hull is built from a list of measured and predicted phases of these elements, in the same method. Most of those were relaxed by a learned potential and then loosely by DFT, which in a few left the potential's cell as it was.", "Without spin–orbit coupling, which lowers free atoms of Tl, Pb, Bi and Po, the cohesive energy is too high.", "The states at the Fermi level are averaged over about 0.1 eV.", "The formation energy is relative to grey Sn and rhombohedral Bi.", "The relaxed crystal is itself among the listed phases, one from the Materials Project."], "values": {"formation_energy_eV_per_atom": 0.091, "energy_above_hull_meV_per_atom": 91, "cohesive_energy_eV_per_atom": 2.92, "band_gap_eV": 0.0, "states_at_fermi_level_per_eV_per_atom": 0.53, "unenhanced_sommerfeld_coefficient_mJ_per_K2_per_mol_of_atoms": 1.24, "density_g_per_cm3": 8.97, "volume_Å3_per_atom": 30.35, "magnetic_order": "none", "formation_energy_with_spin_orbit_eV_per_atom": 0.105, "band_gap_with_spin_orbit_eV": 0.0, "states_at_fermi_level_with_spin_orbit_per_eV_per_atom": 0.5, "dimensions_of_bonding": 3, "is_polar": false, "nearest_neighbours_Å": {"Sn–Bi": 3.16}, "neighbours": {"Sn": "4 Bi at 3.16 Å and 2 Sn at 3.25 Å", "Bi": "4 Sn at 3.16 Å and 2 Bi at 3.25 Å"}, "lowest_mixture_of_other_formulas": [{"formula": "Bi", "share_of_atoms": 0.5}, {"formula": "Sn", "share_of_atoms": 0.5}], "energy_above_that_mixture_meV_per_atom": 91}, "structure": {"cell": {"a": 6.11, "c": 3.251}, "sites": [["Sn", "2a", 0, 0, 0], ["Bi", "2c", 0, 0.5, 0.25]], "relaxed_in": "r²SCAN+rVV10", "before_relaxation": {"source": "a calculated one from the Materials Project", "space_group": "I-4m2", "cell": {"a": 6.163, "c": 3.266}, "sites": [["Sn", "2a", 0, 0, 0], ["Bi", "2c", 0, 0.5, 0.25]]}}, "notes_on_the_results": {"notes": ["Another structure of this formula, one built by analogy in space group Fm-3m, lies 23 meV per atom below the crystal. That structure has a formation energy of 0.068 eV per atom and 30.9 Å³ per atom, and is listed with 2 atoms in its primitive cell. On its own mesh of k-points, that structure's gap is zero in r²SCAN+rVV10.", "No moments survive from a start with parallel spins."]}, "run_times": {"relaxation_and_ground_state": ["Our DFT code, r²SCAN+rVV10 single point, 3 runs (2 atoms): from 3 s (160 k-points, spin-polarised) to 9 s (1,029 k-points, light settings) on 4 vCPUs (Intel Xeon), summing to 19 s.", "Our DFT code, r²SCAN+rVV10 relaxation, 2 runs (2 atoms, 4 steps): 7 s (1,536 k-points) and 31 s (4,000 k-points) on 4 vCPUs (Intel Xeon).", "Our DFT code, r²SCAN+rVV10 single point with band energies (2 atoms, 768 k-points, bands at 351 k-points): 16 s on 4 vCPUs (AMD EPYC).", "Our DFT code, r²SCAN+rVV10 single point with density of states (2 atoms, 2,880 k-points): 20 s on 4 vCPUs (AMD EPYC).", "Our DFT code, r²SCAN+rVV10+SOC single point with density of states (2 atoms, 2,880 k-points): 48 s on 4 vCPUs (AMD EPYC).", "Together these used 9.4 vCPU-minutes."]}}